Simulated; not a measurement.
{"formula": "Y2Te3", "space_group": "P-1", "property": "effective masses", "method": {"name": "r²SCAN+rVV10 without spin–orbit coupling or phonons, as the bare bands' conductivity masses, averaged over each edge's carriers at 300 K", "program": "The DFT code and BoltzTraP2 26.3.1", "known_error": "In our tests against HSE06 with spin–orbit coupling, r²SCAN's mean masses were 8% off for the electrons of 12 semiconductors and 13% off for the holes of nine, which were mostly too light."}, "notes": ["A carrier's mass is the harmonic mean over directions.", "The distance to the next band is the least at one k-point, among the states within 0.1 eV of the edge.", "Spin–orbit coupling on its heavy atoms can change the masses markedly.", "Coordinates of k are in the reciprocal axes of the conventional cell.", "The remaining notes are on the crystal's structure and ground state.", "Without spin–orbit coupling, a narrow gap in r²SCAN+rVV10 of a compound of Sb, Te, Hg or Tl can be too wide as well as too narrow.", "With spin–orbit coupling a gap in r²SCAN+rVV10 is usually too narrow, so it needn't be nearer the real one than the gap without."], "caution": "The crystal's structure or ground state is in some doubt; see the notes after the results.", "structure": {"cell": {"a": 7.527, "b": 7.528, "c": 14.47, "alpha": 94.94, "beta": 94.99, "gamma": 120.01}, "sites": [["Y", "1a", 0, 0, 0], ["Y", "1h", 0.5, 0.5, 0.5], ["Y", "2i", 0.0817, 0.7481, 0.2449], ["Y", "2i", 0.1711, 0.8378, 0.5135], ["Y", "2i", 0.332, 0.6659, 0], ["Te", "2i", 0.0416, 0.3741, 0.126], ["Te", "2i", 0.1341, 0.1195, 0.3754], ["Te", "2i", 0.2027, 0.5269, 0.6246], ["Te", "2i", 0.2924, 0.2916, 0.8754], ["Te", "2i", 0.3757, 0.0421, 0.1245], ["Te", "2i", 0.4441, 0.7832, 0.3754]], "relaxed_in": "r²SCAN+rVV10", "starting_structure": "a guess, made by putting other elements into another crystal's structure, and relaxing or resizing it with learned potentials"}, "values": {"electron_mass_mₑ": 0.66, "electron_masses_by_direction_mₑ": {"at 9° from the normal to the bc plane": 0.39, "at 2° from b": 0.54, "normal to the ab plane": 11}, "electron_density_of_states_mass_mₑ": 2.0, "effective_density_of_conduction_states_at_300_K_per_cm3": 6.9e+19, "conduction_bottom_at": "zone-boundary point k = (0.5, 0, −0.5)", "distance_to_the_next_conduction_band_eV": 0.1, "hole_mass_mₑ": 0.5, "hole_masses_by_direction_mₑ": {"at 4° from [1−10]": 0.38, "at 4° from [110]": 0.39, "normal to the ab plane": 1.2}, "hole_density_of_states_mass_mₑ": 0.77, "effective_density_of_valence_states_at_300_K_per_cm3": 1.7e+19, "valence_top_at": "Γ", "distance_to_the_next_valence_band_eV": 0.0}, "ground_state": {"method": "r²SCAN+rVV10", "program": "dft", "energy_above_hull_meV_per_atom": 11, "magnetic_order": "none"}, "notes_on_the_results": {"notes": ["Two bands meet at the valence top, to within 5 meV.", "The remaining notes are on the crystal's structure and ground state.", "The crystal lies 11 meV per atom above another structure of this formula, one from the Materials Project in space group Fddd.", "The ground state's band edges weren't searched for again with spin–orbit coupling, so its gap with that may be too wide."]}, "run_times": {"this_property": ["r²SCAN+rVV10 single point with band energies, 5 runs (20 atoms, 18 k-points): from 23 s (bands at 56 k-points) to 2.0 min (bands at 320 k-points) on 16 vCPUs (Intel Xeon), summing to 6.8 min.", "BoltzTraP2, band interpolation and Boltzmann transport (20 atoms, 9 bands, 587 irreducible k-points): 4 s on 4 vCPUs (Intel Xeon).", "Together these used 1.8 vCPU-hours."]}}